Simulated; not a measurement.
{"formula": "Ba3PdAt2", "space_group": "Immm", "property": "band gap", "method": {"name": "HSE06, without phonons or spin–orbit coupling", "program": "dft", "known_error": "In our tests HSE06 closed several narrow gaps, of up to 0.3 eV, and an optical one of 0.75 eV. A zero can also be false where the real crystal has a lower symmetry."}, "notes": ["The calculation keeps the crystal's symmetry, so it could miss a gap that needs orbitals or charges to order, or atoms to pair.", "The remaining notes are on the crystal's structure and ground state.", "Nearly all the compounds of At from which the hull is built are copies of like elements' compounds, so a missing competing phase is likelier than usual.", "Spin–orbit coupling, left out unless a result names it, is strong in At. In our r²SCAN tests it raised four astatides' formation energies by 0.2 eV per At atom, lowered KAtF₄'s by as much, and narrowed the astatides' gaps by up to 0.9 eV."], "values": {"band_gap_eV": 0.0, "band_gap_with_spin_orbit_eV": null}, "structure": {"cell": {"a": 4.532, "b": 6.989, "c": 16.127}, "sites": [["Ba", "2a", 0, 0, 0], ["Ba", "4i", 0, 0, 0.372], ["Pd", "2d", 0.5, 0, 0.5], ["At", "4j", 0.5, 0, 0.1871]], "relaxed_in": "r²SCAN+rVV10", "starting_structure": "a guess, made by putting other elements into another crystal's structure, with its cell estimated from like compounds, by learned potentials and a fit to DFT's volumes"}, "ground_state": {"method": "r²SCAN+rVV10", "program": "dft", "energy_above_hull_meV_per_atom": 10, "band_gap_eV": 0.0, "band_gap_with_spin_orbit_eV": 0.0, "magnetic_order": "none"}, "notes_on_the_results": {"notes": ["HSE06 with spin–orbit coupling wasn't run, since so plain a metal would have no gap with it either."]}, "run_times": {"this_property": ["HSE06 single point with band energies (6 atoms, 72 k-points, bands at 9 k-points): 86 s on 16 vCPUs (Intel Xeon)."]}}